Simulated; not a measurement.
{"formula": "Sr2PtGa", "space_group": "P2_1/m", "property": "magnetic ground state among collinear orders", "method": {"name": "r²SCAN", "program": "dft", "known_error": "On metals with no moment on V to Ni or in an f shell in our tests, it told rightly whether a magnet has a net moment or is an antiferromagnet in 4 of 7, gave moments to 7 of 18 that have no magnetic order, and made weak magnets' moments several times too large. Its competing phases and elements may have used any of our builds. Put on one zero, their energies agreed within 0.13 meV per atom in nine of ten, but about one magnetic run in fifty ended in another state."}, "notes": ["The moments are spins alone, and a site's is that within a sphere whose radius is about 0.4 of its atom's shortest bond.", "The values with spin–orbit coupling rest on a further run, with no atom moved and the spins started along c. All the others leave it out."], "caution": "Some of these results are doubtful; see the notes after them.", "values": {"magnetic_order": "ferromagnetic", "kind_of_order_is_decided_in_this_method": false, "net_moment_μB_per_formula_unit": 0.31, "magnetisation_T": 0.031, "site_moments_μB": {"Pt": 0.06, "Ga": 0.05}, "spin_polarisation_at_fermi_level_percent": -7, "with_spin_orbit": {"net_spin_moment_μB_per_formula_unit": 0.31}, "without_it_on_the_same_k_points": {"net_spin_moment_μB_per_formula_unit": 0.3}, "list_of_orders": [{"order": "parallel spins", "energy_meV_per_magnetic_atom": 0}, {"order": "no moments", "energy_meV_per_magnetic_atom": 1.4}]}, "structure": {"cell": {"a": 6.066, "b": 4.392, "c": 8.995, "beta": 104.56}, "sites": [["Sr", "2e", 0.2061, 0.25, 0.4265], ["Sr", "2e", 0.7255, 0.25, 0.93], ["Pt", "2e", 0.1679, 0.25, 0.7764], ["Ga", "2e", 0.6657, 0.25, 0.275]], "relaxed_in": "r²SCAN", "starting_structure": "a calculated one from the Alexandria database"}, "ground_state": {"method": "r²SCAN", "program": "dft", "energy_above_hull_meV_per_atom": 11}, "notes_on_the_results": {"notes": ["By their coarse meshes of k-points, the list's energies can be several meV off.", "The polarisation is averaged over about 0.1 eV, and is negative since it favours the minority spin.", "The magnetic order is undecided, since the lowest states are too close to rank with confidence. One of them has no moments, and the values are for another. DFT often gives a metal weak moments that the real one lacks, so this one's may not be real.", "This is the lowest state found from seven collinear starts. The list's distances and energies, per Pt, are from rougher runs with fewer k-points, on the structure relaxed from parallel spins. With the two compared states relaxed and with the full k-points, the best other state lies 3.4 meV per Pt higher. Most of the moment lies outside the spheres of the atoms that count as magnetic, so these energies aren't couplings between those atoms' spins."]}}